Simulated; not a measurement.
{"step": "TiF4* + Si* → TiF3* + SiF*", "face": "Ti₅Si₃(0001)", "about": "Part of a network of reactions for the thermal atomic layer deposition of Ti5Si3 on itself. The slab was cut from the crystal at rev-vdW-DF2's lattice (a = 7.444, c = 5.105 Å), and is 7.7 Å thick, with its lowest 53% of atoms held and Si and Ti outermost. In rev-vdW-DF2 it had the lowest surface energy of 13 endings of 3 low-index faces that aren't polar, each in its smallest cell, at chemical potentials midway between those of the film's equilibria with its two neighbouring solids. It's a magnet in rev-vdW-DF2, with up to 0.3 μB on an atom, and the learned potentials that proposed its structures take no spin. In rev-vdW-DF2's tests of this slab with Cl, CO and an adatom, a finer k-mesh than the energies' moved an energy of adsorption by up to 0.005 eV (0.2%), and more held layers by 0.08 eV (3.8%), where the percentages are of those energies' mean size. The moments lie in the slab's held underside, and the calculated crystal has none. They vary by a few μB a cell with the method and the k-mesh, at little cost in energy. r²SCAN+rVV10 would make the clean slab a stronger magnet, and 10 meV an atom lower than without spin, but that state isn't used.", "method": "Plane-wave PAW DFT in our DFT code. rev-vdW-DF2 made the structures and vibrations, from starts that learned potentials proposed, and r²SCAN+rVV10, optB88-vdW and RPBE are single points on those structures. optB88-vdW is close kin to rev-vdW-DF2, so their agreement shows little, and RPBE has no dispersion, so it binds large fragments too weakly. A star marks what is adsorbed. Each fragment is alone in its cell on a clean face, where a film that grows is crowded and rough. Energies are electronic, with no zero-point energy unless they say so. The slab is Ti54Si36, with its lowest 48 atoms held, in a cell of 1.44 nm² by 25 Å, with a dipole correction. Its k-mesh is 2×2 shifted for structures and 3×3 shifted for energies, which are extrapolated from a Gaussian smearing of 0.2 eV. Each energy had a search for lower electronic states. rev-vdW-DF2's also tested for a magnet, and the other methods have spin only where it found one. Wavenumbers are with the slab held still, so by the reduced mass the stretch of a bond to one of its atoms is too low, by up to about half where that atom is much the lighter. Reactants and products are each at their lowest found, and apart, from runs that aren't among those timed here. For a metal complex that any cycle doses, a whole silane, H2, O2, O3 and N2O, that is only among the forms in which it lands from the gas. Atoms count as bonded within 1.22 times the sum of their covalent radii plus 0.1 Å, and hollows of different stacking aren't told apart.", "search": "The learned potential PET-MAD began 18 scans and 40 guesses with the bonds half made, and refined the lowest, which it also tried at 24 other places. Another learned potential climbed from 32 copies of the lowest tops. DFT tried 2 of the lowest paths, and a lower one may exist. Moves between sites and conformers are taken to be faster than the step. One calculator jumped between all these structures, which is the likely cause of any warning on its trajectory's energy.", "known_errors": ["Against 15 barriers of small molecules on Ru, Rh, Ir and NiAl, derived from measurements (three are those of functionals that match molecular beams, one of them RPBE), the mean absolute error was 0.41 eV (46% of the mean size) in rev-vdW-DF2, 0.50 (55%) in r²SCAN+rVV10, 0.35 (39%) in optB88-vdW and 0.16 (18%) in RPBE. On average rev-vdW-DF2 put the 7 from the gas 0.56 eV (77%) too low, the 5 splittings on the surface 0.29 eV (31%) too low and the 3 recombinations 0.28 eV (22%) too high. In rev-vdW-DF2, 29 differences between them of over 0.2 eV (0.87 on average) were 58% off, and 86% had the right sign. So rev-vdW-DF2 missed our pass mark (0.2 eV and 25%, with differences under 50% off and 85% right in sign). RPBE met it. Trends between faces are barely tested. No measured case had a halogen, a precursor or a large ligand, or was on Mo or a silicide.", "In all 26 whole reactions that were checked against tabulated enthalpies (of metal halides, carbonyls and RuO₄), all four methods put the way from the gaseous precursor to the film too far uphill, by a mean 1.6 to 1.9 eV a molecule (47% to 57% of the mean size). Their spread doesn't show this error, and how it's shared among the steps is unknown.", "A random 162 steps were searched again on PET-MAD alone, about three times as hard and from another seed. In rev-vdW-DF2 its top was over 0.1 eV lower (about 14% of a typical barrier) in 24, and that much higher in 11. Only 10 of the lower ones were converged saddles that lead to the products, and those were at most 0.5 eV lower.", "As a test of the program alone, VASP made r²SCAN+rVV10 single points on the same structures for 1099 steps of smaller fragments without spin. Its barriers differed from our DFT code's by a mean 0.004 eV (0.6% of their mean size), and by at most 0.03."], "outcome": "The top is a saddle that was converged on DFT's forces, with a negative curvature along its mode. DFT relaxations from its two sides gave the structures before and after it. Those could stop at 0.05 eV/Å, so either may be a shelf and no true minimum.", "reaction_energy_eV": {"rev-vdW-DF2": 0.0, "r²SCAN+rVV10": 0.0, "optB88-vdW": 0.09, "RPBE": -0.23, "range": "0.32 eV, of values near zero (0.09 eV without RPBE)", "signs": "differ, but only by RPBE's"}, "in_rev-vdW-DF2": {"apart": {"TiF4*": "Ti to 1 Si and 2 Ti; F to 3 Ti; F to 1 Ti (×2)", "Si*": "Si to 1 Si and 3 Ti", "TiF3*": "Ti to 3 Si and 4 Ti; F to 1 Ti (×3)", "SiF*": "Si to 1 Si and 3 Ti"}, "along_the_path": {"before": {"eV_against_the_top_on_the_structures_mesh": -0.59, "parting_Ti1–F5_Å": 1.8, "forming_F5–Si6_Å": 5.42, "bonded": "Ti to 3 Si and 4 Ti; F to 1 Ti (×3); Si to 2 Si and 2 Ti"}, "top": {"eV_against_the_top_on_the_structures_mesh": 0.0, "parting_Ti1–F5_Å": 2.02, "forming_F5–Si6_Å": 2.0, "bonded": "Ti to 3 Si and 4 Ti; F to 1 Ti (×3); Si to 2 Si and 2 Ti"}, "after": {"eV_against_the_top_on_the_structures_mesh": -1.28, "parting_Ti1–F5_Å": 5.2, "forming_F5–Si6_Å": 1.62, "bonded": "Ti to 3 Si and 4 Ti; F to 1 Ti (×3); Si to 1 Si and 3 Ti"}}, "at_the_top": {"bonds_to_the_slab_Å": {"Ti1–Si(s)": [2.68, 3.16, 3.16], "Ti1–Ti(s)": [2.79, 3.03, 3.03, 3.29], "F2–Ti(s)": [2.07], "F3–Ti(s)": [2.0], "F4–Ti(s)": [1.99], "Si6–Si(s)": [2.39, 2.84], "Si6–Ti(s)": [2.64, 2.88]}, "own_bonds_Å": {"Ti1–F2": 2.0, "Ti1–F3": 2.0, "Ti1–F4": 2.0, "Ti1–F5": 2.02, "F5–Si6": 2.0}, "bader_charge_e": -1.0, "bader_charges_e": {"Ti1": 1.7, "F2": -0.74, "F3": -0.73, "F4": -0.72, "F5": -0.78, "Si6": 0.25}, "work_function_eV": {"clean": 4.54, "with_it": 4.8}, "d_band_centre_of_the_bonded_atoms_when_clean_eV": 1.04, "moment_of_the_cell_μB": {"clean": 2.07, "with_it": 0.73}, "largest_move_of_a_slab_atom_Å": 0.48, "wavenumbers_cm-1": "132i 99 113 137 144 162 174 209 219 254 259 266 326 344 368 409 426 441", "structure_Å": "Ti1 0.00 0.00 1.56; F2 -0.26 -1.93 1.99; F3 1.98 0.01 1.86; F4 -1.84 0.69 1.89; F5 0.37 1.70 2.58; Si6 0.99 3.27 1.51; Ti(s) -0.10 -0.38 -1.20; Ti(s) -2.25 1.37 0.07; Ti(s) 2.56 0.57 0.03; Ti(s) -0.49 -2.95 0.21; Si(s) -2.29 -1.26 -0.22; Si(s) 0.21 1.92 -0.30; Si(s) 1.77 -1.84 -0.30; Ti(s) 2.11 3.35 -1.14; Ti(s) -0.74 4.26 -0.22; Si(s) 1.65 5.59 0.01"}}, "doubts": ["Some of these results are doubtful; see the notes after them."], "notes_on_the_results": {"doubts": ["TiF4* has no spin in r²SCAN+rVV10, which would make the slab a stronger magnet. Its energy includes rev-vdW-DF2's change with spin less the clean slab's, of -0.03 eV.", "TiF4* had the program's warning on its electronic state: unconfirmed state.", "Si* has no spin in r²SCAN+rVV10, which would make the slab a stronger magnet. Its energy includes rev-vdW-DF2's change with spin less the clean slab's, of -0.01 eV.", "Si* had the program's warning on its electronic state: unconfirmed state.", "TiF3* has no spin in r²SCAN+rVV10, which would make the slab a stronger magnet. Its energy includes rev-vdW-DF2's change with spin less the clean slab's, of -0.01 eV.", "TiF3* had the program's warning on its electronic state: unconfirmed state.", "SiF* has no spin in r²SCAN+rVV10, which would make the slab a stronger magnet. Its energy includes rev-vdW-DF2's change with spin less the clean slab's, of -0.02 eV.", "SiF* had the program's warning on its electronic state: unconfirmed state.", "The top has no spin in r²SCAN+rVV10, which would make the slab a stronger magnet. Its energy includes rev-vdW-DF2's change with spin less the clean slab's, of -0.02 eV.", "The top had the program's warning on its electronic state: unconfirmed state."]}, "run_times": ["a search for a fragment's poses with the learned potential PET-MAD (95 atoms): 991 s on 16 vCPUs (AMD EPYC).", "a search for a step's saddles with the learned potential PET-MAD (96 atoms): 2,468 s on 16 vCPUs (Intel Xeon).", "rev-vdW-DF2 search for a saddle and its ends in our DFT code, with the learned potential PET-MAD choosing the steps, 2 runs (96 atoms): 3,934 to 4,134 s each on 16 vCPUs (AMD EPYC).", "rev-vdW-DF2 relaxation of a slab in our DFT code (90 atoms): 360 s on 16 vCPUs (AMD EPYC).", "rev-vdW-DF2 single point on a slab in our DFT code, with a search for lower electronic states, 5 runs (90 to 96 atoms): 38 to 9,352 s each on 16 vCPUs (AMD EPYC, Intel Xeon).", "r²SCAN+rVV10 single point on a slab in our DFT code, with a search for lower electronic states, 2 runs (90 to 96 atoms): 334 to 493 s each on 16 vCPUs (Intel Xeon).", "optB88-vdW single point on a slab in our DFT code, with a search for lower electronic states, 2 runs (90 to 96 atoms): 889 to 1,208 s each on 16 vCPUs (AMD EPYC).", "RPBE single point on a slab in our DFT code, with a search for lower electronic states, 2 runs (90 to 96 atoms): 1,175 to 1,546 s each on 16 vCPUs (AMD EPYC).", "searches for saddles and their ends with a learned potential, and not DFT (96 atoms): 24 s on one shared H100.", "rev-vdW-DF2 force constants of an adsorbate by finite differences in our DFT code (96 atoms): 1,549 s on 16 vCPUs (AMD EPYC)."]}